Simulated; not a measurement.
{"fragment": "CH3N(C)CH3", "formula": "C3H6N", "face": "Co(0001)", "about": "Part of a network of reactions for the thermal atomic layer deposition of Co on itself. The slab was cut from the crystal at rev-vdW-DF2's lattice (a = 2.478, c = 4.003 Å), and is 6.0 Å thick, with its lowest 50% of atoms held. It's a magnet in rev-vdW-DF2, with up to 1.7 μB on an atom, and the learned potentials that proposed its structures take no spin. In rev-vdW-DF2's tests of this slab with Cl, CO and an adatom, a finer k-mesh than the energies' moved an energy of adsorption by up to 0.02 eV (1.2%), a wider cell (where the site was the same) by 0.01 eV (0.7%), and more held layers by 0.02 eV (0.9%), where the percentages are of those energies' mean size. r²SCAN+rVV10 makes the clean slab a stronger magnet than rev-vdW-DF2 does (1.80 μB an atom against 1.67), and can stand apart on it: counted from CH₄ and H₂, it puts a C atom 0.67 eV higher, against at most 0.13 on the pure metals without spin.", "method": "Plane-wave PAW DFT. rev-vdW-DF2 made the structures and vibrations, from starts that learned potentials proposed, and r²SCAN+rVV10, optB88-vdW and RPBE are single points on those structures. optB88-vdW is close kin to rev-vdW-DF2, so their agreement shows little, and RPBE has no dispersion, so it binds large fragments too weakly. A star marks what is adsorbed. Each fragment is alone in its cell on a clean face, where a film that grows is crowded and rough. Energies are electronic, with no zero-point energy unless they say so. The slab is Co64, with its lowest 32 atoms held, in a cell of 0.85 nm² by 22.5 Å, with a dipole correction. Its k-mesh is 2×2 shifted for structures and 3×3 shifted for energies, which are extrapolated from a Gaussian smearing of 0.2 eV. Each energy had a search for lower electronic states. rev-vdW-DF2's also tested for a magnet, and the other methods have spin only where it found one. Free molecules and solids were relaxed in rev-vdW-DF2 too, in cells and meshes of their own, and each method has one cutoff for them and the slab. Atoms count as bonded within 1.22 times the sum of their covalent radii plus 0.1 Å, and hollows of different stacking aren't told apart. Wavenumbers are with the slab held still, so by the reduced mass the stretch of a bond to one of its atoms is too low, by up to about half where that atom is much the lighter.", "search": "The learned potential PET-MAD relaxed 112 starts, which were made by docking it at random sites. It then tried 64 changes to the lowest. Another learned potential relaxed 144 more starts. DFT relaxed 5 of the proposed structures.", "known_errors": ["Against 9 binding energies of H, O and small molecules on Ru, Rh and Ir, derived from measurements, the mean absolute error was 0.33 eV (29% of the mean size) in rev-vdW-DF2, 0.49 (43%) in r²SCAN+rVV10, 0.33 (29%) in optB88-vdW and 0.29 (25%) in RPBE. In rev-vdW-DF2, all of them were too strong. RPBE's error is mostly that of NH₃ and two alkanes, which it binds too weakly or not at all. In rev-vdW-DF2, 7 differences between them of over 0.2 eV (0.61 on average) were 25% off, and 100% had the right sign. So rev-vdW-DF2 missed our pass mark (0.2 eV and 25%, with differences under 50% off and 85% right in sign). Trends between faces are barely tested. No measured case had a halogen, a precursor or a large ligand, or was on Mo or a compound.", "A random 75 early fragments were searched again, about three times as hard and from another seed. In rev-vdW-DF2 that found a state over 0.1 eV lower (3% of a mean formation energy) in 6 of them, by at most 0.8 eV. The larger ones among them had had about 50 to 65 starts on PET-MAD, where later ones have 112."], "formation_energy_eV": {"reaction": "3 CH4(g) + NH3(g) → CH3N(C)CH3* + 4.5 H2(g)", "rev-vdW-DF2": 2.36, "r²SCAN+rVV10": 3.01, "optB88-vdW": 2.35, "RPBE": 3.75, "range": "1.40 eV, 49% of their mean size (0.66 eV without RPBE)", "signs": "agree"}, "in_rev-vdW-DF2": {"bonded": "C to 3 Co", "bonds_to_the_slab_Å": {"C1–Co(s)": [1.86, 1.87, 2.0]}, "own_bonds_Å": {"C1–N2": 1.34, "N2–C3": 1.46, "N2–C7": 1.46}, "bader_charge_e": -0.26, "bader_charges_e": {"C1": 0.03, "N2": -1.11, "C3": 0.33, "C7": 0.33}, "work_function_eV": {"clean": 5.21, "with_it": 4.0}, "d_band_centre_of_the_bonded_atoms_when_clean_eV": -1.39, "moment_of_the_cell_μB": {"clean": 106.89, "with_it": 105.07}, "largest_move_of_a_slab_atom_Å": 0.06, "wavenumbers_cm-1": "60 69 87 113 136 220 253 255 331 463 613 860 1025 1058 1107 1121 1179 1357 1381 1413 1416 1429 1429 1485 2912 2916 2979 2981 3023 3024", "poses_and_their_eV_above_it_on_the_structures_mesh": [["C to 3 Co", 0.0], ["C to 3 Co", 0.05]], "structure_Å": "C1 0.00 0.00 1.28; N2 -0.15 -0.08 2.61; C3 0.50 -1.14 3.38; H4 -0.18 -1.49 4.17; H5 1.43 -0.75 3.85; H6 0.76 -1.97 2.71; C7 -0.74 1.00 3.38; H8 -1.34 1.64 2.71; H9 0.04 1.62 3.85; H10 -1.39 0.59 4.17; Co(s) -1.36 -0.79 0.05; Co(s) 1.15 -0.81 0.05; Co(s) -0.12 1.40 0.05"}, "run_times": ["a search for a fragment's poses with the learned potential PET-MAD (74 atoms): 675 s on 16 vCPUs (Intel Xeon).", "relaxations with a learned potential, and not DFT (74 atoms): 15 s on one shared H100.", "rev-vdW-DF2 relaxation of a slab, 6 runs (64 to 74 atoms): 82 to 791 s each on 16 vCPUs (AMD EPYC, Intel Xeon).", "rev-vdW-DF2 single point on a slab, with a search for lower electronic states, 3 runs (64 to 74 atoms): 138 to 294 s each on 16 vCPUs (AMD EPYC, Intel Xeon).", "r²SCAN+rVV10 single point on a slab, with a search for lower electronic states, 2 runs (64 to 74 atoms): 241 to 353 s each on 16 vCPUs (AMD EPYC).", "optB88-vdW single point on a slab, with a search for lower electronic states, 2 runs (64 to 74 atoms): 176 to 277 s each on 16 vCPUs (AMD EPYC, Intel Xeon).", "RPBE single point on a slab, with a search for lower electronic states, 2 runs (64 to 74 atoms): 124 to 354 s each on 16 vCPUs (AMD EPYC, Intel Xeon).", "rev-vdW-DF2 force constants of an adsorbate by finite differences in the DFT code, 2 runs (74 atoms): 663 to 2,724 s each on 16 vCPUs (Intel Xeon)."]}